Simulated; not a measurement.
{"formula": "Tl4SeIF", "space_group": "P2_1/m", "property": "orbital make-up of the electronic states", "method": {"name": "r²SCAN+rVV10, with Löwdin's projections of the states", "program": "our DFT code", "known_error": "In our tests on 61 crystals, our DFT code and VASP agreed within 0.05 eV on a centre and 1 point on a share nine times in ten, but another choice of orbitals often changes a share by 10 to 60% of itself, and typically moves a centre by 0.1 eV, or by 0.3 for an early metal's d and 0.7 for a metal's p."}, "notes": ["Our DFT code projects the states on free atoms' orbitals, made orthogonal by Löwdin's method, and our own script averages over energy, so counts and shares are approximate.", "A shell's centre is the mean energy of the middle 80% of its filled states, over all its element's atoms, and its marks are the means around their 10% and 90% points. Its count includes its share of the bonds, so a formally empty shell has one too.", "What a shell has below the lowest energy that is counted, as in the 2s bands of N, O and F, is left out, so its count can be short.", "Energies are from the valence-band top, and states are counted down to −12 eV, or −17 for Tl 6s. A shell may have gaps between its marks, so its centre is a mean and needn't be a level. Weight in a distant band can pull a mark far out, and the centre too.", "The shares of the highest filled and the lowest empty state are means over any states that are degenerate with them. Those within 0.3 eV can differ, since a flatter band nearby can outweigh that state.", "The rest of the states lies in shells that aren't named, such as most elements' outer s, or in no orbital, as between the atoms.", "These states are calculated without spin–orbit coupling, which would split I 5p, Se 4p and Tl 6p.", "The remaining notes are on the crystal's structure and ground state.", "Without spin–orbit coupling, a narrow gap in r²SCAN+rVV10 of a compound of Sb, Te, Hg or Tl can be too wide as well as too narrow.", "With spin–orbit coupling a gap in r²SCAN+rVV10 is usually too narrow, so it needn't be nearer the real one than the gap without."], "values": {"filled_shells": {"Tl 6s": {"electrons_per_atom": 1.8, "centre_eV": -4.76, "lower_mark_eV": -6.8, "upper_mark_eV": -1.3}, "Tl 6p": {"electrons_per_atom": 0.8, "centre_eV": -3.32, "lower_mark_eV": -6.7, "upper_mark_eV": -1.0}, "Se 4p": {"electrons_per_atom": 4.5, "centre_eV": -1.71, "lower_mark_eV": -5.0, "upper_mark_eV": -0.7}, "I 5p": {"electrons_per_atom": 5.2, "centre_eV": -2.29, "lower_mark_eV": -4.0, "upper_mark_eV": -1.3}, "F 2p": {"electrons_per_atom": 5.6, "centre_eV": -4.9, "lower_mark_eV": -6.5, "upper_mark_eV": -3.2}}, "shares_within_0.3_eV_of_the_valence_band_top_percent": {"Se 4p": 47, "Tl 6s": 27, "Tl 6p": 13, "I 5p": 11, "the rest": 2}, "shares_within_0.3_eV_of_the_conduction_band_bottom_percent": {"Tl 6p": 79, "Tl 6s": 4, "I 5p": 3, "Se 4p": 2, "F 2p": 1, "the rest": 11}, "shares_of_the_highest_filled_state_percent": {"Se 4p": 48, "Tl 6s": 28, "I 5p": 12, "Tl 6p": 11, "the rest": 1}, "shares_of_the_lowest_empty_state_percent": {"Tl 6p": 84, "Tl 6s": 3, "I 5p": 1, "F 2p": 1, "Se 4p": 1, "the rest": 10}}, "structure": {"cell": {"a": 6.586, "b": 6.954, "c": 10.152, "beta": 113.86}, "sites": [["Tl", "2e", 0.1001, 0.25, 0.4403], ["Tl", "2e", 0.1425, 0.25, 0.875], ["Tl", "4f", 0.3977, 0.0129, 0.2652], ["Se", "2e", 0.73, 0.25, 0.5317], ["I", "2e", 0.7289, 0.25, 0.0808], ["F", "2e", 0.3296, 0.25, 0.7098]], "relaxed_in": "r²SCAN+rVV10", "starting_structure": "a calculated one from the Alexandria database"}, "ground_state": {"method": "r²SCAN+rVV10", "program": "our DFT code", "energy_above_hull_meV_per_atom": 34, "magnetic_order": "none"}, "run_times": {"this_property": ["Our DFT code, r²SCAN+rVV10 single point with density of states (14 atoms, 48 k-points, 432-point k-mesh for the density of states): 72 s on 16 vCPUs (Intel Xeon)."]}}